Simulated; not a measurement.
{"formula": "SrLaMnO4", "space_group": "Cmcm", "property": "magnetocrystalline anisotropy and orbital moments", "method": {"name": "r²SCAN with spin–orbit coupling, by second variation with a local stand-in for r²SCAN's exchange–correlation kernel in the spins' response", "program": "dft", "known_error": "On 20 ferromagnetic metals in our tests, given their measured structures and orders, it had the measured easy direction for 15 and the anisotropy constant within a factor of two for 10, but another order can reverse its sign."}, "notes": ["These values belong to the calculated collinear order, which may well not be the real one, and another order would have others.", "The finest k-mesh has 2,400 points, with 111 empty bands and a smearing of 0.1 eV.", "An element's sites are numbered as they come in the structure.", "The remaining notes are on the crystal's structure and ground state.", "r²SCAN+U can choose the wrong magnetic order, or give one to a crystal that really has none."], "caution": "The crystal's structure or ground state is in some doubt; see the notes after the results.", "structure": {"cell": {"a": 5.419, "b": 12.848, "c": 5.433}, "sites": [["Sr", "4c", 0, 0.1055, 0.25], ["La", "4c", 0, 0.3909, 0.25], ["Mn", "4c", 0, 0.7534, 0.25], ["O", "4c", 0, 0.5732, 0.25], ["O", "4c", 0, 0.9154, 0.25], ["O", "8d", 0.25, 0.25, 0]], "relaxed_in": "r²SCAN+U (U = 1.7 eV on Mn)", "starting_structure": "a calculated one from the Alexandria database"}, "values": {"anisotropy_constant_MJ_per_m3": null}, "ground_state": {"method": "r²SCAN+U", "program": "dft", "energy_above_hull_meV_per_atom": 9, "magnetic_order": "ferromagnetic", "kind_of_order_is_decided_in_this_method": false}, "notes_on_the_results": {"notes": ["None of the figures below is given as a value, since it is an oxide or a halide that comes out as a metal, which is often false and then spoils the anisotropy.", "Spin–orbit coupling is added to the collinear state by second variation. In r²SCAN the spin moments within atomic spheres are Mn 3.28, O2 0.04, O3 0.05 μB. This calculation leaves out the U, so its moments and gap differ from the ground state's. The net spin moment gives μ₀M = 0.49 T.", "The easiest direction comes out as b. Spins along a cost 0.272 meV per magnetic atom more, and along c, the hardest, 0.274. The barrier between the first two is K = 0.46 MJ/m³, to within about 0.01 from the k-points and their smearing.", "Orbital moments within atomic spheres, in second variation, with the spins along b and then along a, and positive where parallel to the atom's spin: Mn −0.016 and −0.009 μB.", "The remaining notes are on the crystal's structure and ground state.", "The crystal lies 9 meV per atom above another structure of this formula, one from our own calculations in space group Cmmm.", "The magnetic order is undecided, since the lowest states are too close to rank with confidence.", "The crystal comes out as a metal with its U, which suits insulators: a U favours moments, and an order of charges or orbitals that would open a gap can be missed."]}, "run_times": {"this_property": ["r²SCAN single point with force-theorem magnetic anisotropy, 2 runs (14 atoms, 300 k-points, spin-polarised): 57 s and 3.5 min (2,400-point k-mesh for the non-self-consistent bands) on 16 vCPUs (Intel Xeon).", "pymatgen, Ewald sums of magnetic dipoles: 1 s on 4 vCPUs (AMD EPYC).", "Together these used 72 vCPU-minutes."]}}